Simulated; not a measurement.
{"formula": "FeVTe2", "space_group": "P2_1/c", "property": "altermagnetism and spin splitting", "method": {"name": "r²SCAN+rVV10", "program": "dft", "known_error": "Its classing of a given order agreed with a second analysis for all 137 antiferromagnets in our tests, so it is as sure as the calculated order and structure."}, "notes": ["These values belong to the calculated collinear order, which may well not be the real one, and another order would have others.", "The values leave out spin–orbit coupling.", "The remaining notes are on the crystal's structure and ground state.", "r²SCAN's large moments can open a gap in a chalcogenide or pnictide of Fe, Co or Ni that is really a metal, as FeSe is, though a real gap may also be over twice as wide.", "r²SCAN+rVV10 can choose the wrong magnetic order, or give one to a crystal that really has none.", "r²SCAN puts the magnetic metals Cr, Fe and Co too low in energy beside many of their compounds, so this crystal's energy above the hull may be too high."], "caution": "The crystal's structure or ground state is in some doubt; see the notes after the results.", "values": {"is_altermagnet": false, "largest_spin_moment_within_a_sphere_μB": 2.9, "best_other_order_less_best_altermagnet_meV_per_magnetic_atom": -171}, "structure": {"cell": {"a": 8.161, "b": 6.406, "c": 8.167, "beta": 116.93}, "sites": [["Fe", "4e", 0.1146, 0.1277, 0.0622], ["V", "4e", 0.0201, 0.539, 0.8084], ["Te", "4e", 0.2165, 0.7316, 0.1422], ["Te", "4e", 0.3071, 0.2452, 0.4009]], "relaxed_in": "r²SCAN+rVV10", "starting_structure": "a calculated one from the Alexandria database"}, "ground_state": {"method": "r²SCAN+rVV10", "program": "dft", "energy_above_hull_meV_per_atom": 49, "magnetic_order": "antiferromagnetic", "kind_of_order_is_decided_in_this_method": false}, "notes_on_the_results": {"notes": ["In the calculated order, spins are parallel out to 2.34 Å, and opposed in all of the Fe–V pairs at 2.68 Å and in all at 2.77 Å. The real crystal's pattern can be another.", "It isn't an altermagnet, since a translation takes one spin's atoms to the other's, which makes the two spins' bands the same at every k-point. Of the orders that were searched, the best altermagnet lies 171 meV per Fe or V atom higher. That compares the best order of each sort on the structure and k-points of the search's rougher runs, and so leaves out what each gains by relaxing.", "The remaining notes are on the crystal's structure and ground state.", "The magnetic order is undecided, since the lowest states are too close to rank with confidence."]}}